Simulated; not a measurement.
{"property": "adsorption energy", "adsorbate": "NO", "adsorbate_name": "nitric oxide", "adsorbate_formula": "NO", "surface": "Mo(110), with half a layer of O in threefold hollows (2×1)", "series": ["Adsorption of light diatomic gases on Mo(110), with half a layer of O in threefold hollows (2×1), changing the molecule", "Adsorption of NO on metals with adsorbed O, changing the metal, with its usual cover of O", "Adsorption of NO on the metals, nitrides and oxides that meet in selective deposition, changing the surface"], "definition": "The energy of the slab with one adsorbate, less those of the relaxed clean slab and the free adsorbate, so that a negative one means binding. It has no zero-point, thermal or spin–orbit term.", "method": "Plane-wave PAW DFT, with a dipole correction and Gaussian smearing of 0.2 eV, extrapolated to none. r²SCAN+rVV10 relaxed the slabs at a cutoff of 570 eV with a Γ-centred 3×3 mesh. rev-vdW-DF2, vdW-DF2 and RPBE each relaxed the lowest structure and its references again, with no search of its own (so a looser form may be lower in it) and with the slab scaled to its own lattice, at 510 eV (570 for vdW-DF2). The free adsorbate is in a box, at Γ with 0.01 eV of smearing. The DFT code's cutoffs are the middle of a smooth edge, and its single points have its search for lower electronic states. The slab's runs have no spin, and that with the adsorbate was tested for a magnetic state.", "slab": "The slab was cut from the bulk crystal, with 4 atomic layers. The lowest 2 are held at the bulk's places. Its cell has 64 Mo and 8 O, and one adsorbate on one side, which is 0.89 per nm².", "search": "The learned potential PET-MAD with D3 and another learned potential proposed poses from 208 starts and 24 further moves. DFT took a few steps in 10 trials, and went on to relax 2. The search was for the whole molecule, and didn't look for its reactions, whose products may lie much lower. Starts were put in contact, so a barrier may lie between the gas and a structure here.", "known_errors": "This sort of face wasn't checked against measurements. On others r²SCAN+rVV10 mostly bound small adsorbates too strongly, with mean errors of 23% for atoms, radicals and CO on bare metals, 31% for other molecules there and 41% on bare conducting compounds. Against the RPA on its own structures, on Cu, Ru, Mo and TiN, r²SCAN+rVV10 bound molecules more strongly by 0.42 eV on average (44%, in 38 cases), and atoms and radicals by 0.45 eV (12%, in 17). rev-vdW-DF2 did so by 21% and 13%. In 70 random cases, two searches that were at least as thorough as this one differed by over 0.05 eV in five (by up to 1.2 eV, or about 50%), and in a sixth only one of them found a minimum with the molecule whole. So a lower structure is missed in a few per cent or more. In 25 cases, 1.3 to 2 times the area moved the energy by 0.02 eV on average (1%), and 0.19 at most. On ten metallic faces two more held layers moved CO's and O's energies by 0.06 eV on average (2%), and by 0.13 at most.", "notes": ["The pattern of O is borrowed from W(110)."], "adsorption_energy_eV": {"r²SCAN+rVV10": -3.06, "rev-vdW-DF2": -2.98, "vdW-DF2": -2.26, "RPBE": -2.21}, "agreement": "The 4 functionals agree on the sign. They span 0.85 eV, or 28% of r²SCAN+rVV10's value.", "in_r²SCAN+rVV10": {"geometry": {"about": "A bond here is a distance within 0.4 Å of the sum of two covalent radii, or 0.3 Å with H.", "binding": "Its N is bonded to 3 Mo of the surface; its O is bonded to 1 Mo of the surface. Within the slab 2 Mo–O bonds opened and 2 Mo–O bonds formed.", "bonds_to_the_surface": {"adsorbate N to surface Mo (which had 2 O among its neighbours)": {"ang": [2.0, 2.06], "bond_index_ICOBI": [0.71, 0.56]}, "adsorbate O to surface Mo (which had 1 O among its neighbours)": {"ang": [2.02], "bond_index_ICOBI": [0.57]}, "adsorbate N to surface Mo (which had 1 O among its neighbours)": {"ang": [2.14], "bond_index_ICOBI": [0.4]}}, "height_of_its_lowest_N_over_the_outermost_O_ang": 0.09, "its_most_changed_bonds_free_and_adsorbed_ang": {"N–O": [[1.146, 1.36]]}, "largest_move_in_the_slab_but_for_H_ang": {"O": 2.86}, "shortest_distance_to_its_periodic_images_ang": 9.87}, "parts_of_the_energy_eV": {"straining_the_slab": 0.78, "straining_the_adsorbate": 1.47, "joining_the_two_in_those_shapes": -5.31}, "rVV10's_term_within_the_whole_eV": -0.22, "bader_charges_e": {"net_on_the_adsorbate's_atoms": -1.22, "at_its_closest_bonds_before_and_after": {"surface Mo (which had 2 O among its neighbours)": [0.62, 0.68], "adsorbate O": [-0.45, -0.59], "adsorbate N": [0.45, -0.63], "surface Mo (which had 1 O among its neighbours)": [0.37, 0.5]}}, "dipole_of_the_free_adsorbate_debye": 0.18, "work_function_clean_and_covered_eV": [5.17, 5.5], "d_band_centre_of_the_clean_site_from_the_fermi_level_eV": {"Mo": -0.29}, "moments_muB": {"free_adsorbate": 1.0, "clean_slab": 0.0, "slab_with_the_adsorbate": 0.0, "of_which_on_the_adsorbate_by_hirshfeld": 0.0}, "vibrations": {"about": "Harmonic and unscaled. The slab is fixed but for atoms bonded to the adsorbate (unless 6.5 or more times as heavy as their partner), so some modes are partly the slab's. The zero-point change is with all of it fixed. The adsorbed list has only modes with over 12% of their kinetic energy on the adsorbate. Modes against the surface are rough, and those under 100 cm⁻¹ aren't listed.", "free_per_cm": [1957], "adsorbed_per_cm": [1019, 558, 501, 417, 328, 175, 140], "change_of_zero_point_energy_on_adsorption_eV": 0.06}, "other_relaxed_structures": [{"binding": "Its N is bonded to 3 Mo of the surface; its O is bonded to 2 Mo of the surface.", "closest_bonds": ["adsorbate N to surface Mo (which had 2 O among its neighbours), 1.98 Å", "adsorbate N to surface Mo (which had 1 O among its neighbours), 2.11 Å"], "energy_from_the_same_zero_eV": -2.86}], "structure": {"about": "In Å, from the slab's nearest atom, with z along the outward normal.", "cell_ang": [[10.891, 0.0, 0.0], [-3.63, 10.268, 0.0], [0.0, 0.0, 25.0]], "adsorbate": ["N -0.33 -1.54 1.23", "O -1.39 -2.03 1.93"], "nearest_atoms_of_the_slab": ["Mo 0.00 0.00 0.00", "Mo -1.80 -2.49 0.00", "Mo 1.04 -2.58 0.11", "O -1.39 0.97 1.12", "O 2.43 -1.59 1.19", "O 0.48 -4.24 1.15", "Mo -2.77 0.08 -0.06", "Mo -0.83 -1.29 -2.21", "Mo 2.64 0.08 0.01", "Mo -0.93 -5.04 -0.06", "Mo -4.43 -2.61 -0.01"]}}, "as_the_other_functionals_relaxed_it": {"rev-vdW-DF2": {"lattice_longer_by_percent": 0.1, "bond_from_its_N_to_Mo_ang": 2.01}, "vdW-DF2": {"lattice_longer_by_percent": 2.7, "bond_from_its_N_to_Mo_ang": 2.05}, "RPBE": {"lattice_longer_by_percent": 1.0, "bond_from_its_N_to_Mo_ang": 2.03}}, "orbital_levels_from_the_vacuum_eV": {"about": "An empty level within 1.2 eV of the vacuum is left out.", "r²SCAN+rVV10": {"free_adsorbate": {"highest_filled": -4.91, "lowest_empty": -3.91}}}, "runs_below": "They are those on the slab with its adsorbate, and any that ran out of memory. The references' had like inputs, and are left out with their warnings. The first steps were stopped after six on purpose, which the DFT code can call a failure.", "run_times": ["relaxations with a learned potential, and not DFT (74 atoms): 7 s on one shared H100.", "search for poses with the learned potential PET-MAD-S 1.6.0 and D3 (74 atoms): 303 s on 16 vCPUs (Intel Xeon).", "r²SCAN+rVV10 first steps from several poses in the DFT code, 3 runs (74 atoms): 1,411 to 2,380 s each on 16 vCPUs (AMD EPYC, Intel Xeon).", "r²SCAN+rVV10 forces at displaced structures, for vibrations, in the DFT code (74 atoms): 1,557 s on 16 vCPUs (AMD EPYC).", "r²SCAN+rVV10 single point (74 atoms): 2,850 s on 16 vCPUs (Intel Xeon).", "r²SCAN+rVV10 single point (74 atoms): 958 s on 8 vCPUs (Intel Xeon).", "run in the DFT code that needed more memory: 453 s on 8 vCPUs (AMD EPYC).", "rev-vdW-DF2 relaxation (74 atoms): 416 s on 8 vCPUs (Intel Xeon).", "rev-vdW-DF2 single point (74 atoms): 92 s on 8 vCPUs (AMD EPYC).", "vdW-DF2 relaxation (74 atoms): 507 s on 8 vCPUs (Intel Xeon).", "vdW-DF2 single point (74 atoms): 87 s on 8 vCPUs (AMD EPYC).", "RPBE relaxation (74 atoms): 197 s on 8 vCPUs (AMD EPYC).", "RPBE single point (74 atoms): 322 s on 8 vCPUs (Intel Xeon)."]}